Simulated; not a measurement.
{"property": "core-level binding energies and their shifts (XPS)", "surface": "bare AlN(10-10)", "species": "SiF4 (silicon tetrafluoride), adsorbed whole. 2 of its F are each bonded to 1 Al of the surface.", "structure_from": "r²SCAN+rVV10 in our DFT code relaxed it, after a search with a learned potential. It's the lowest structure found in which the adsorbate stays whole, but the search also met a lower product of a reaction. In that functional it lies at -0.76 eV from the clean slab and the free adsorbate.", "series": ["Core levels after adsorption of the compounds SiX4 on bare AlN(10-10), changing the ligands", "Core levels after adsorption of SiF4 on the bare nonpolar faces of hexagonal semiconductors, changing the compound"], "slab": "The slab was cut from the bulk crystal, with 4 bilayers and a bare, relaxed back. The lowest 2 are held. Here its cell has 48 Al, 48 N, Si and 4 F in all, on 0.93 nm², which makes 1.08 of the added species per nm².", "definition": "A binding energy is the energy that takes one electron out of that atom's core shell, with the other electrons relaxed and the nuclei held, as in the main line of an X-ray photoelectron spectrum (XPS). It counts from the clean face's vacuum level, with the substrate's own lines held where they are on the clean face, as spectra are aligned in practice. A measured spectrum counts from the sample's Fermi level, and so lies several eV lower, so it's the distances between the lines here, the substrate's included, that compare with one. A shift is this line less the other, so that a positive one is a higher binding energy. Its initial-state part is the change in the depth of the shell's Kohn–Sham level without a hole, and its final-state part is the rest, which is negative where the hole is better screened. Satellites, multiplets and vibrations are left out.", "method": "Plane-wave PAW DFT in VASP 6.6.1, in r²SCAN, HSE06 and PBEsol, all on that one structure, with a cutoff of 450 eV, real-space projectors, Gaussian smearing of 0.05 eV, the Γ point, and the Coulomb kernel cut off across the vacuum. The PAW files are Al_GW, N_GW, Si_GW and F. Each energy is the difference of two self-consistent total energies, with and without the hole (ΔSCF). The hole is spherical and has no spin, and the rest of the core is frozen. The runs have no spin. The electron leaves the slab. Our own classical correction turns the thin slab, with a hole in every cell, into a thick solid with one hole. It treats the hole as a charge in a layered dielectric (after Komsa and Pasquarello, Phys. Rev. Lett. 110, 095505, 2013), whose permittivity is the slab's own answer to a field in r²SCAN. With a hole the bands' fillings are held, with few or no empty bands, so VASP's warnings of too few bands and of their order are expected. The energy is minimised until a step gains under 3 meV, or for at most 16 steps (twice, if those still gain over 30), in PBEsol from the ground state's orbitals, and then in each other functional from the last one's. That aims at the state which grows out of the ground state, though where the hole pulls an empty level down, electrons can drift into it. Charges are Bader's, from critic2, and count the hole's own. They're only a rough guide to a shift, since a hole makes its atom's basin swell, and the border between two atoms of one element moves easily. So a species' gain of Bader electrons overstates what the hole draws from the slab, most of all where its atom is bonded to the surface. A bond here is a distance within about 0.4 Å of the sum of two covalent radii.", "scale": "The calculation gives only differences, so each functional is made to match one measured line of each element, which no shift depends on: Si 2p3/2 at 107.1 eV in SiH4 gas (our estimate from the 107.3 eV that Ozaki et al., 2016 give for Si 2p, which we take for the doublet's centre); F 1s at 694.31 eV in HF gas (as given by Beach, 1985); Al 2p3/2 at 72.7 eV from the Fermi level in aluminium (as given by Preobrajenski et al., 2021), with HSE06 made to match r²SCAN on AlCl3 gas instead; N 1s at 405.52 eV in NH3 gas (as given by Jana and Herbert, 2023). ", "known_errors": "Our lab check was on OH, water and small molecules on oxides, half of them on TiO₂. r²SCAN missed 14 measured shifts between two lines of one element in one sample by 0.30 eV on average, or 11% of their mean size (HSE06 by 0.31 eV and PBEsol by 0.29 eV), and by 1.1 at most, and had the right sign in 14 of the 14 of 0.2 eV or more. It missed 4 distances between lines of unlike elements by 0.34 eV on average, or 0.16% (HSE06 by 0.26 eV and PBEsol by 0.53 eV), and by 0.5 at most. That met our own marks. It had no case like this one, with such a species on this sort of substrate, so these values' errors may be larger. The scale of Al is set in a metallic crystal, and carries over to other materials less well. On such scales r²SCAN's binding energies of gases were off from measurements by -0.1 to +0.1 eV for Sn, -1.2 to -0.3 eV for Ti, -1.1 to -0.3 eV for Cr, +0.3 to +0.4 eV for Fe and +0.2 to +0.9 eV for Co (at most 0.3%), and no other element was tested. A distance between such a line and another element's has that error too, and shifts between like compounds should be surer. On the molecules by which we chose the PAW files, r²SCAN's shifts differed on average from those of all-electron PySCF, whose whole core relaxes, by 0.18 eV for Si (7%; 6 molecules; 0.11 eV in the final-state part alone), 0.03 eV for F (3%; 8 molecules; 0.01 eV in the final-state part alone), 0.15 eV for Al (6%; 6 molecules; 0.09 eV in the final-state part alone) and 0.04 eV for N (1%; 8 molecules; 0.02 eV in the final-state part alone). In tests on a few insulators and semiconductors, a line moved by 0.03 eV on average and 0.16 at most with the holes twice as far apart, at the same coverage (21 holes, in PBEsol); by 0.03 eV on average and 0.10 at most with a thicker slab (9 holes, in PBEsol); by 0.01 eV on average and 0.08 at most with a finer k-mesh (15 holes, in PBEsol); by 0.03 eV on average and 0.13 at most with a cutoff of 600 eV and exact projectors (9 holes, in r²SCAN). Between our thin slabs of one compound, the distance of the substrate's own lines from each other varies by up to about 0.4 eV (0.7 in SrTiO₃). No shift of a surface species from a free molecule was checked against measurements, and such a one also has the error of the face's vacuum level. The lines are for this coverage, and include the field of the species in the other cells. In three PBEsol tests outside metals, a quarter of the coverage moved a line by 0.14 to 0.37 eV, or 14 to 27% of the species' change to the vacuum level. A line also depends on its structure: bonds 0.02 Å shorter moved one molecule's Hf 4f by 0.22 eV.", "substrate": {"about": "Its own lines are of a hole on one atom near the clean slab's middle, which is only 4 Å under its outermost atoms, moved by their initial-state shifts to the mean of that element's atoms there.", "binding_energy_eV": {"Al 2p3/2": {"r²SCAN": 77.53, "HSE06": 77.4, "PBEsol": 77.48}, "N 1s": {"r²SCAN": 401.11, "HSE06": 401.12, "PBEsol": 401.35}}, "electronic_permittivity_in_the_slab's_middle_in_r²SCAN": 4.4, "change_of_the_vacuum_level_from_the_clean_face's_in_r²SCAN_eV": -0.62}, "lines": [{"line": "Si 2p3/2", "atom": "Si1", "which_is": "Si in SiF4, bonded to 4 F", "atoms_like_it_with_itself": 1, "bond_lengths_ang": {"F": [1.54, 1.55, 1.59, 1.59]}, "height_over_the_clean_face's_outermost_heavy_atom_ang": 2.6, "doubt": "Its energy was slow to settle, probably as electrons drifted into a level that the hole pulls down. So every functional's value may include some or all of that transfer, and a measured line may be split, or lie higher. ", "binding_energy_eV": {"r²SCAN": 111.67, "HSE06": 111.86, "PBEsol": 111.16}, "shifts": [{"from": "free SiF4's Si bonded to 4 F", "eV": {"r²SCAN": -0.2, "HSE06": -0.12, "PBEsol": -0.43}, "initial-state_part_in_r²SCAN_eV": 1.69, "final-state_part_in_r²SCAN_eV": -1.89}], "in_r²SCAN": {"bader_charge_without_and_with_the_hole_e": [3.27, 3.54], "species'_gain_of_bader_electrons_with_the_hole": 0.34, "correction_for_the_hole's_images_already_included_eV": 3.75}}, {"line": "F 1s", "atom": "F2", "which_is": "F in SiF4, bonded to Si, and to Al of the surface", "atoms_like_it_with_itself": 2, "bond_lengths_ang": {"Si": [1.59], "surface Al": [2.16]}, "height_over_the_clean_face's_outermost_heavy_atom_ang": 1.8, "doubt": "Its energy was slow to settle, probably as electrons drifted into a level that the hole pulls down. So every functional's value may include some or all of that transfer, and a measured line may be split, or lie higher. ", "binding_energy_eV": {"r²SCAN": 694.57, "HSE06": 694.52, "PBEsol": 694.33}, "shifts": [{"from": "free SiF4's F bonded to Si", "eV": {"r²SCAN": 0.0, "HSE06": -0.04, "PBEsol": -0.2}, "initial-state_part_in_r²SCAN_eV": 2.03, "final-state_part_in_r²SCAN_eV": -2.03}], "in_r²SCAN": {"bader_charge_without_and_with_the_hole_e": [-0.87, -0.09], "species'_gain_of_bader_electrons_with_the_hole": 0.18, "correction_for_the_hole's_images_already_included_eV": 3.65}}, {"line": "F 1s", "atom": "F3", "which_is": "F in SiF4, bonded to Si", "atoms_like_it_with_itself": 2, "bond_lengths_ang": {"Si": [1.54]}, "height_over_the_clean_face's_outermost_heavy_atom_ang": 2.9, "doubt": "Its energy was slow to settle, probably as electrons drifted into a level that the hole pulls down. So every functional's value may include some or all of that transfer, and a measured line may be split, or lie higher. ", "binding_energy_eV": {"r²SCAN": 694.02, "HSE06": 694.01, "PBEsol": 693.81}, "shifts": [{"from": "free SiF4's F bonded to Si", "eV": {"r²SCAN": -0.55, "HSE06": -0.54, "PBEsol": -0.72}, "initial-state_part_in_r²SCAN_eV": 1.07, "final-state_part_in_r²SCAN_eV": -1.62}], "in_r²SCAN": {"bader_charge_without_and_with_the_hole_e": [-0.82, -0.03], "species'_gain_of_bader_electrons_with_the_hole": 0.22, "correction_for_the_hole's_images_already_included_eV": 3.87}}, {"line": "Al 2p3/2", "atom": "Al4", "which_is": "surface Al bonded to 3 N, and to F of the species", "atoms_like_it_with_itself": 2, "bond_lengths_ang": {"N": [1.77, 1.84, 1.85], "species F": [2.16]}, "height_over_the_clean_face's_outermost_heavy_atom_ang": -0.2, "binding_energy_eV": {"r²SCAN": 78.45, "HSE06": 78.37, "PBEsol": 78.35}, "shifts": [{"from": "the substrate's own line", "eV": {"r²SCAN": 0.92, "HSE06": 0.97, "PBEsol": 0.87}, "initial-state_part_in_r²SCAN_eV": 0.68, "final-state_part_in_r²SCAN_eV": 0.24}], "in_r²SCAN": {"bader_charge_without_and_with_the_hole_e": [2.38, 2.65], "correction_for_the_hole's_images_already_included_eV": 3.24}}], "agreement_of_the_functionals": {"shifts_whose_sign_they_agree_on": 3, "shifts_whose_sign_they_disagree_on": 0, "other_shifts_within_0.1_eV_of_zero_in_one_or_more": 1, "their_mean_span": "0.20 eV, or 48% of the shifts' mean size"}, "clean_face's_top_atoms'_binding_energies_in_r²SCAN_eV": ["Al bonded to 3 N, 0.2 Å deep: 78.31", "Al bonded to 4 N, 0.8 Å deep: 77.14"], "structure": {"about": "In Å, with z along the outward normal. The atoms with lines are numbered, and the rest of the species and the slab's nearest atoms follow.", "cell_ang": [[10.556, 0.0, 0.0], [-4.685, 8.773, 0.0], [0.0, 0.0, 23.0]], "atoms": ["Si1 0.00 0.00 0.00", "F2 0.88 1.06 -0.79", "F3 0.72 -1.34 0.23", "Al4 -1.98 0.42 -2.79", "F -1.37 -0.14 -0.80", "F -0.35 0.65 1.37", "N -2.81 1.98 -2.63", "N -3.00 -0.95 -3.47", "N -0.27 0.51 -3.48", "Al 0.75 1.88 -2.79", "Al -1.71 3.22 -3.40", "Al -4.45 1.76 -3.39", "Al -0.56 1.06 -5.30", "Al -3.29 -0.40 -5.31", "N 2.26 -0.96 -2.63", "N -0.46 -2.41 -2.63", "Al -2.11 -2.62 -3.39", "Al -4.72 -1.03 -2.84", "Al 0.63 -1.17 -3.44", "N -0.07 3.44 -2.63", "N 2.46 1.97 -3.46", "N -1.45 2.73 -5.28", "N -4.19 1.26 -5.27", "N -1.64 -0.20 -6.17", "N -5.55 0.51 -2.63"]}, "run_times": ["the ground state of a slab in VASP, in PBEsol and then r²SCAN and then HSE06, with its answer to a field (101 atoms): 560 s on 16 vCPUs (Intel Xeon).", "a core hole of a slab in VASP, in PBEsol and then r²SCAN and then HSE06, 4 runs (101 atoms): 322 to 513 s each on 16 vCPUs (AMD EPYC)."]}